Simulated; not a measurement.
{"material": "amorphous Ge₃₀Se₅₂Te₁₃S₅", "family": "infrared chalcogenide glasses", "design": {"base": "Se", "second": "Ge", "second_percent": 30, "third": "Te", "third_percent": 13, "fourth": "S", "fourth_percent": 5}, "nominal_atomic_percent": {"Ge": 30.0, "S": 5.0, "Se": 52.0, "Te": 13.0}, "method": "One cell of this glass, which learned potentials quenched from the melt and DFT then relaxed. One cell's values scatter about the glass's. The melts were cooled under a load, which was chosen to bring six trial glasses near their measured densities. So fast a quench leaves more disorder than a real glass has, and the composition may really crystallise or unmix. VASP then calculated the cells in r²SCAN+rVV10 at one k-point, without spin. A cell counts as relaxed if no force is over 0.15 eV/Å. A learned potential proposes how the ions follow a strain or a field, and directions in which it slides are pinned. That can leave one cell's modulus a fifth too high. The moduli are Voigt's averages, an upper bound. Neighbours are counted within 0.4 Å of the sum of their covalent radii but not across four-membered rings, and their means are over the atoms. The mean bond length averages each kind of bond's median. The formation energy is from the elements' crystals and molecules, whose runs had their own cutoff and k-meshes, with no correction. The electrons' responses are plain r²SCAN's. The spectrum is of independent electrons on a finer mesh, with the empty bands raised by HSE06's shift. Tauc's line is fitted where α is 100,000 to 400,000 per cm. The index is at 1550 nm, from that spectrum alone. The index leaves out the defects' absorption, below the Tauc gap or under 0.25 eV in r²SCAN. A nearly gapless cell's index can be a fifth from the others'.", "check_against_measurements": {"summary": "Against measurements on chalcogenide films and glasses, this method's mean error, and its root-mean-square error in a change, were: density 3% low and 4% (32 cases, and 1 with no value); Young's modulus 14% low and 20% (32 cases); index 7% high and 11% (18 cases); dielectric constant κ 4% high and 24% (8 cases, and 2 with no value); Tauc gap 22% low and 29% (27 cases). Over amorphous materials of all sorts, they were 1% high and 2% for 50 bond lengths, and 1% high and 13% for 53 coordination numbers. Between like materials the Tauc gap did no better than predicting no change. There were too few cases to judge dielectric constant κ. No formation energy or thermal conductivity was compared.", "properties": {"density": {"bar": "met", "least_change_taken_as_resolved": "10%"}, "Young's modulus": {"bar": "missed, with an error in a change of 20%, against a bar of 13% and 44% for predicting no change", "least_change_taken_as_resolved": "22%"}, "refractive index": {"bar": "missed, with an error in a change of 11%, against a bar of 3.5% and 22% for predicting no change", "least_change_taken_as_resolved": "13%"}, "mean bond length": {"bar": "missed, with an error in a change of 2.7% among films, against a bar of 2% and 22% for predicting no change", "least_change_taken_as_resolved": "4%"}, "mean coordination number": {"bar": "missed, with an error in a change of 13% (15% among films), against a bar of 10% and 69% for predicting no change", "least_change_taken_as_resolved": "17%"}}, "failed": {"Tauc gap, between like materials": "an error in a change of 29%, against a bar of 9% and 24% for predicting no change"}}, "atoms_in_the_cell": {"Ge": 30, "S": 5, "Se": 52, "Te": 13}, "density_g_per_cm3": 4.383, "youngs_modulus_gpa": 16.263, "mean_coordination": 2.58, "mean_bond_length_angstrom": 2.414, "formation_energy_ev_per_atom": -0.167, "bulk_modulus_gpa": 12.78, "shear_modulus_gpa": 6.314, "failures": [], "structure_from_the_learned_potential": {"cubic_cell_side_angstrom": 14.451, "positions_angstrom": {"Ge": [[3.835, 6.936, 7.887], [6.545, 1.725, 10.059], [3.233, 13.162, 4.97], [10.312, 12.088, 14.182], [13.247, 1.212, 12.353], [5.054, 2.315, 13.124], [11.52, 7.601, 7.706], [2.919, 9.129, 1.772], [1.39, 6.047, 1.439], [10.406, 13.32, 6.504], [9.703, 4.46, 1.713], [7.301, 9.003, 12.877], [9.808, 10.041, 2.732], [4.809, 9.924, 4.846], [1.707, 7.458, 4.624], [0.266, 5.747, 7.517], [12.644, 4.458, 14.146], [4.288, 2.25, 4.594], [9.259, 6.868, 8.428], [2.044, 2.756, 7.792], [0.416, 6.782, 12.635], [6.575, 2.618, 1.753], [9.204, 3.276, 9.699], [6.061, 7.944, 9.726], [11.333, 0.399, 9.064], [1.107, 0.551, 3.723], [9.385, 7.569, 0.119], [13.027, 13.95, 1.236], [10.022, 5.68, 5.141], [1.63, 3.345, 12.951]], "S": [[5.829, 7.636, 11.911], [1.336, 9.246, 3.379], [12.888, 5.765, 12.342], [10.274, 11.146, 6.054], [8.38, 5.773, 6.661]], "Se": [[0.853, 5.485, 3.671], [0.206, 3.716, 6.355], [11.484, 11.255, 3.987], [8.269, 8.953, 4.195], [12.363, 13.909, 11.022], [11.52, 2.551, 13.293], [3.42, 11.586, 11.478], [3.271, 11.149, 6.2], [2.467, 5.492, 12.461], [5.893, 3.741, 3.715], [0.315, 2.584, 11.134], [0.041, 7.668, 0.396], [9.459, 5.283, 13.967], [11.647, 7.398, 5.332], [5.905, 4.062, 14.444], [5.754, 5.838, 8.712], [9.236, 5.549, 10.42], [2.047, 12.969, 2.903], [2.466, 2.363, 3.071], [11.42, 2.762, 9.041], [2.189, 5.461, 8.9], [1.98, 10.258, 14.371], [2.934, 1.62, 13.86], [11.285, 3.685, 5.096], [12.807, 5.98, 8.881], [8.59, 11.304, 1.155], [7.382, 2.908, 8.207], [0.595, 7.967, 6.621], [7.129, 8.119, 0.64], [12.379, 10.938, 13.91], [3.638, 6.875, 1.366], [9.272, 13.745, 8.569], [4.108, 3.425, 6.615], [4.117, 9.079, 8.904], [8.478, 1.851, 11.468], [9.664, 14.417, 4.526], [4.814, 3.092, 10.928], [4.791, 10.378, 2.5], [9.412, 12.21, 11.97], [5.822, 0.343, 1.465], [8.105, 8.886, 8.992], [10.799, 14.246, 0.558], [12.56, 14.054, 7.193], [9.599, 8.562, 12.447], [6.321, 0.349, 13.543], [8.923, 2.244, 1.712], [10.994, 8.234, 1.749], [13.284, 0.902, 3.144], [12.046, 4.674, 2.011], [0.113, 14.433, 13.93], [0.43, 3.799, 0.568], [8.544, 5.823, 3.26]], "Te": [[7.132, 10.769, 5.569], [3.728, 12.115, 13.985], [3.17, 13.789, 10.251], [4.314, 7.227, 5.187], [5.516, 14.381, 4.705], [1.48, 0.151, 6.296], [13.332, 11.397, 1.773], [5.628, 13.946, 9.069], [12.638, 9.395, 10.974], [9.27, 2.161, 5.682], [0.844, 8.618, 10.906], [6.98, 11.537, 12.29], [12.045, 10.07, 8.405]]}}, "structure_relaxed_by_dft": {"cubic_cell_side_angstrom": 14.534, "positions_angstrom": {"Ge": [[3.873, 7.132, 7.845], [6.543, 1.655, 10.025], [3.301, 13.316, 5.059], [10.228, 12.246, 14.428], [13.104, 1.261, 12.324], [4.921, 2.248, 13.075], [11.619, 7.537, 7.763], [3.116, 9.372, 2.046], [2.318, 5.671, 1.409], [10.462, 13.36, 6.431], [9.744, 4.529, 1.682], [7.401, 9.037, 12.926], [9.878, 10.09, 2.801], [4.941, 10.134, 4.986], [1.69, 7.5, 4.605], [0.256, 5.812, 7.578], [12.735, 4.356, 14.229], [4.259, 2.393, 4.486], [9.331, 6.874, 8.441], [2.121, 2.917, 7.762], [0.563, 6.702, 12.932], [6.549, 2.688, 1.585], [9.159, 3.306, 9.676], [6.153, 7.989, 9.778], [11.267, 0.443, 9.005], [1.104, 0.586, 3.688], [9.489, 7.682, 0.125], [13.116, 14.016, 1.146], [10.001, 5.627, 5.151], [1.431, 3.202, 12.995]], "S": [[5.962, 7.624, 11.965], [1.423, 9.435, 3.541], [13.021, 5.89, 12.617], [10.512, 11.134, 6.105], [8.367, 5.835, 6.683]], "Se": [[1.159, 5.501, 3.649], [0.09, 3.738, 6.518], [11.609, 11.208, 4.081], [8.373, 9.007, 4.319], [12.171, 14.049, 11.003], [11.397, 2.668, 13.196], [3.468, 11.694, 11.859], [3.526, 11.416, 6.45], [2.457, 5.25, 12.452], [5.856, 3.846, 3.539], [0.161, 2.536, 11.092], [0.647, 7.402, 0.637], [9.445, 5.393, 14.052], [11.789, 7.182, 5.402], [5.817, 4.052, 14.319], [5.718, 5.922, 8.747], [9.169, 5.559, 10.418], [2.036, 13.014, 3.03], [2.488, 2.332, 2.898], [11.351, 2.808, 8.946], [2.254, 5.601, 8.883], [2.187, 10.11, 0.008], [2.824, 1.468, 13.784], [11.154, 3.561, 5.137], [12.939, 6.033, 9.044], [8.565, 11.476, 1.404], [7.335, 2.914, 8.177], [0.544, 7.992, 6.602], [7.241, 8.211, 0.634], [12.229, 11.013, 14.027], [4.211, 7.306, 2.055], [9.264, 13.773, 8.471], [4.04, 3.717, 6.41], [4.236, 9.212, 9.003], [8.466, 1.878, 11.447], [9.635, 14.368, 4.428], [4.725, 2.953, 10.834], [4.809, 10.908, 2.739], [9.293, 12.385, 12.226], [5.805, 0.401, 1.348], [8.242, 8.908, 9.091], [10.838, 14.382, 0.727], [12.55, 14.247, 7.127], [9.713, 8.646, 12.502], [6.257, 0.329, 13.513], [8.899, 2.329, 1.643], [11.081, 8.303, 1.786], [13.371, 0.861, 3.09], [12.08, 4.67, 1.985], [14.446, 14.391, 13.745], [0.213, 3.411, 0.469], [8.578, 5.892, 3.24]], "Te": [[7.31, 10.849, 5.717], [3.332, 12.441, 14.371], [3.27, 13.705, 10.354], [4.335, 7.395, 5.165], [5.524, 0.096, 4.701], [1.5, 0.294, 6.273], [13.504, 11.482, 1.622], [5.72, 13.87, 9.166], [12.892, 9.443, 11.075], [9.172, 1.984, 5.677], [0.971, 8.604, 11.204], [6.906, 11.548, 12.435], [12.257, 9.992, 8.496]]}}, "run_times": ["melt and quench on a learned NEP in LAMMPS, and an anneal on PET-MAD-S 1.6, 6 runs (100 atoms): 1,033 to 1,083 s each on 4 vCPUs (AMD EPYC).", "r²SCAN+rVV10 relaxation in VASP, 6 runs (100 atoms): 1,007 to 2,496 s each on 16 vCPUs (AMD EPYC).", "r²SCAN response to a field in VASP, 4 runs (100 atoms): 2,371 to 5,166 s each on 16 vCPUs (AMD EPYC).", "r²SCAN+rVV10 force constants in VASP, 3 runs (100 atoms): 571 to 1,040 s each on 16 vCPUs (AMD EPYC, Intel Xeon).", "r²SCAN+rVV10 elastic constants in VASP, 6 runs (100 atoms): 953 to 1,772 s each on 16 vCPUs (AMD EPYC, Intel Xeon).", "HSE06 levels in VASP, 4 runs (100 atoms): 222 to 298 s each on 16 vCPUs (AMD EPYC, Intel Xeon).", "r²SCAN optical spectrum in VASP, 4 runs (100 atoms): 713 to 818 s each on 16 vCPUs (AMD EPYC)."]}